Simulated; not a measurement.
{"formula": "Li2ScGaCl6", "space_group": "R3", "property": "spin–orbit splittings at the band edges", "method": {"name": "r²SCAN with spin–orbit coupling", "program": "dft", "known_error": "In our tests on 11 semiconductors with no atom heavier than tellurium, r²SCAN's split-off energies were typically 5% under the measured ones (in Carrier and Wei, arXiv:cond-mat/0403409), while its gaps are usually too narrow, and its spin splittings have had only one test against measurement (Sakano et al., arXiv:1205.3005)."}, "notes": ["The bands, and so the gap, were made self-consistent with spin–orbit coupling, with no atom moved.", "Coordinates of k are in the reciprocal axes of the conventional cell.", "The remaining notes are on the crystal's structure and ground state.", "The gap of a halide in r²SCAN is typically 25 to 35% too narrow, by our tests."], "values": {"r²SCAN_gap_without_the_coupling_eV": 3.02, "r²SCAN_gap_with_the_coupling_eV": 3.01, "valence_top_at": "near k = (0.03, 0, 1.49)", "conduction_bottom_at": "near k = (0.57, −0.13, 0.22)", "valence_spin_splitting_meV": 1, "valence_spin_splitting_coefficient_α_eV_Å": "under 0.05", "conduction_spin_splitting_meV": 10}, "structure": {"cell": {"a": 6.598, "c": 18.259}, "sites": [["Li", "3a", 0, 0, 0], ["Li", "3a", 0, 0, 0.485], ["Sc", "3a", 0, 0, 0.6803], ["Ga", "3a", 0, 0, 0.2003], ["Cl", "9b", 0.0103, 0.3398, 0.4169], ["Cl", "9b", 0.0148, 0.6095, 0.26]], "relaxed_in": "r²SCAN", "starting_structure": "a calculated one from the Alexandria database"}, "ground_state": {"method": "r²SCAN", "program": "dft", "energy_above_hull_meV_per_atom": 68, "magnetic_order": "none"}, "notes_on_the_results": {"notes": ["Without the coupling, neither edge is a threefold level that lies clear of the other bands, so no split-off energy is given.", "Spins at the valence edge: the band's two branches lie 1.3 meV apart. The edge lies 0.031 Å⁻¹ from the zone-boundary point k = (0, 0, 1.5), where time reversal makes them meet, and under 1 meV higher than the band there. Near that point they have no splitting that is linear in k, or one with a coefficient under 0.05 eV Å. The fit gives about 0.021, which is too small to be resolved here.", "Spins at the conduction edge: the band's two branches lie 9.7 meV apart. The edge lies 0.154 Å⁻¹ from the zone-boundary point k = (0.5, 0, 0.5), where time reversal makes them meet, and 9.7 meV lower than the band there. The mean of the two branches is lower at the edge too, and without the coupling the edge already lies 0.15 Å⁻¹ from that point. So it has been moved by something besides the splitting, and no linear coefficient describes it. Close to that point the band's branches part by 2αk, with α of 0.05 eV Å along [3 −2 −2], under 0.05 roughly along [1 1 0], and next to nothing at right angles to both, which doesn't count as the edge's."]}, "run_times": {"this_property": ["r²SCAN+SOC single point with band energies (10 atoms, 50 k-points, with a search for the band edges over many further k-points): 33 s on 16 vCPUs (Intel Xeon)."]}}